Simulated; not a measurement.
{"formula": "LaBr3", "space_group": "P6_3/m", "property": "surface energy and band edges", "of": {"face": "(1 1 -2 0)", "termination": "Br, with Br at 0.84 Å beneath it as cut"}, "method": {"name": "r²SCAN+rVV10 on a slab, with HSE06 for the band edges that are marked so", "program": "our DFT code", "known_error": "In our tests on ten faces, ionisation energies were on average 0.4 eV off in HSE06 and 0.8 in r²SCAN, and up to 1.1 and 1.7 too low (MgO), and seven faces' affinities 0.3 and 0.4 eV off on average, and up to 0.9 and 1.2; the surface energy is untested."}, "notes": ["The band edges are the crystal's own, and leave out the face's states in the gap.", "The cut isn't flat, but goes round some atoms.", "The cut breaks 6.4 La–Br (3.16 Å) bonds per nm², for the two new faces together.", "The slab is bare and stoichiometric. A learned potential (PET-OMat) chose its cut and starting positions, from which r²SCAN+rVV10 relaxed it, with its middle held. A reconstruction may have been missed.", "The remaining notes are on the crystal's structure and ground state.", "Only estimates put some other structures of this formula higher, so one may still be lower. They rest partly on a stored DFT result in VASP's r²SCAN+rVV10, shifted by a fit to the scale of our DFT code's r²SCAN+rVV10, and partly on a structure that a learned potential relaxed, and DFT didn't.", "The gap of a halide in r²SCAN+rVV10 is typically 25 to 35% too narrow, by our tests."], "structure": {"cell": {"a": 7.964, "c": 4.509}, "sites": [["La", "2c", "1/3", "2/3", 0.25], ["Br", "6h", 0.3841, 0.086, 0.25]], "relaxed_in": "r²SCAN+rVV10", "starting_structure": "a measured one from the Crystallography Open Database", "slab": {"atoms": 40, "thickness_A": 19.9, "surface_cell": {"a": 4.51, "b": 13.79, "gamma": 90.0}}}, "values": {"surface_energy_J_per_m2": 0.26, "ionisation_energy_eV": 7.46, "electron_affinity_eV": 3.85, "ionisation_energy_hse06_eV": 7.89, "electron_affinity_hse06_eV": 3.25, "gap_at_face_eV": 3.48, "filled_surface_states_above_valence_top_eV": 0.13, "tensile_surface_stress_averaged_over_directions_N_per_m": 0.6, "outer_atoms_move_out_from_slab_middle_A": {"Br": -0.09}}, "ground_state": {"method": "r²SCAN+rVV10", "program": "our DFT code", "energy_above_hull_meV_per_atom": 0, "magnetic_order": "none"}, "run_times": {"this_property": ["The learned potential PET-OMat, first guess at the structure, which DFT may not use (8 atoms): 7 s on 4 vCPUs (AMD EPYC).", "The learned potential PET-OMat, screening and relaxations of candidate slabs, 3 runs (at most 128 atoms): from 43 s (1 face) to 3.2 min (14 faces) on 16 vCPUs (AMD EPYC), summing to 4.8 min.", "Our DFT code, r²SCAN+rVV10 relaxation in a fixed cell, 6 runs (cell with vacuum): from 11 s (16 atoms, 12 k-points, 5 steps) to 68 s (48 atoms, 4 k-points, 4 steps) on 16 vCPUs (Intel Xeon), summing to 3.3 min.", "Our DFT code, r²SCAN+rVV10 single point, 7 runs: from 9 s (8 atoms, 50 k-points) to 49 s (32 atoms, 3 k-points, cell with vacuum) on 4 vCPUs (Intel Xeon), summing to 2.2 min.", "Our DFT code, r²SCAN+rVV10 single point, 5 runs (cell with vacuum): from 15 s (40 atoms, 10 k-points) to 20 s (48 atoms, 5 k-points) on 16 vCPUs (Intel Xeon), summing to 85 s.", "Our DFT code, r²SCAN+rVV10 single point with band energies, 3 runs (cell with vacuum): from 21 s (24 atoms, 15 k-points, bands at 22 k-points) to 50 s (48 atoms, 5 k-points, bands at 13 k-points) on 16 vCPUs (Intel Xeon), summing to 1.9 min.", "Our DFT code, r²SCAN+rVV10 single point with band energies, 2 runs (8 atoms, bands at 1 k-point): 7 s (45 k-points) and 8 s (36 k-points) on 4 vCPUs (Intel Xeon).", "Our DFT code, HSE06 single point with band energies (8 atoms, 36 k-points, bands at 2 k-points): 15 s on 16 vCPUs (Intel Xeon).", "Our DFT code, HSE06 single point, 3 runs (cell with vacuum): from 17 s (24 atoms, 3 k-points) to 31 s (32 atoms, 3 k-points) on 16 vCPUs, summing to 75 s.", "Together these used 3.6 vCPU-hours.", "These runs were for 3 cuts of its faces together."]}}